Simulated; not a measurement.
{"formula": "Fr2Sr2BiSb", "space_group": "P4mm", "property": "effective masses", "method": {"name": "r²SCAN+rVV10 without spin–orbit coupling or phonons, as the bare bands' conductivity masses, averaged over each edge's carriers at 300 K", "program": "The DFT code and BoltzTraP2 26.3.1", "known_error": "Without spin–orbit coupling, masses in compounds of Tl, Pb, Bi, Po or At can be far off, and in our tests on two lead chalcogenides were about four times the measured ones or more."}, "notes": ["A carrier's mass is the harmonic mean over directions.", "The distance to the next band is the least at one k-point, among the states within 0.1 eV of the edge.", "Spin–orbit coupling on its heavy atoms can change the masses markedly.", "The remaining notes are on the crystal's structure and ground state.", "Nearly all the compounds of Fr from which the hull is built are copies of like elements' compounds, so a missing competing phase is likelier than usual.", "Without spin–orbit coupling, the gap in r²SCAN+rVV10 of a compound of Pb, Bi or Po can be far wider than the real one, as it is in PbTe and Bi₂Te₃.", "With spin–orbit coupling a gap in r²SCAN+rVV10 is usually too narrow, so it needn't be nearer the real one than the gap without."], "structure": {"cell": {"a": 5.721, "c": 8.979}, "sites": [["Fr", "1a", 0, 0, 0], ["Fr", "1b", 0.5, 0.5, 0.26], ["Sr", "2c", 0.5, 0, 0.6347], ["Bi", "1a", 0, 0, 0.4354], ["Sb", "1b", 0.5, 0.5, 0.8233]], "relaxed_in": "r²SCAN+rVV10", "starting_structure": "a guess, made by putting other elements into another crystal's structure, with its cell estimated from like compounds, by learned potentials and a fit to DFT's volumes"}, "values": {"electron_mass_mₑ": 0.18, "electron_masses_by_direction_mₑ": {"in the ab plane": 0.18, "along c": 0.2}, "electron_density_of_states_mass_mₑ": 0.18, "effective_density_of_conduction_states_at_300_K_per_cm3": 1.9e+18, "conduction_bottom_at": "Γ", "distance_to_the_next_conduction_band_eV": 0.62, "hole_mass_mₑ": 1.3, "hole_masses_by_direction_mₑ": {"in the ab plane": 3.1, "along c": 0.59}, "hole_density_of_states_mass_mₑ": 1.8, "effective_density_of_valence_states_at_300_K_per_cm3": 6.1e+19, "valence_top_at": "M", "distance_to_the_next_valence_band_eV": 0.0}, "ground_state": {"method": "r²SCAN+rVV10", "program": "dft", "energy_above_hull_meV_per_atom": 1, "magnetic_order": "none"}, "run_times": {"this_property": ["r²SCAN+rVV10 single point with band energies, 2 runs (6 atoms, 36 k-points): 33 s (bands at 30 k-points) and 43 s (bands at 39 k-points) on 4 vCPUs (Intel Xeon).", "r²SCAN+rVV10 single point with band energies, 4 runs (6 atoms, 36 k-points): from 14 s (bands at 165 k-points) to 61 s (bands at 320 k-points) on 16 vCPUs, summing to 1.9 min.", "BoltzTraP2, band interpolation and Boltzmann transport (6 atoms, 6 bands, 330 irreducible k-points): 16 s on 4 vCPUs (Intel Xeon).", "Together these used 37 vCPU-minutes."]}}